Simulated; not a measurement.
{"formula": "C15H14BrN3O4", "space_group": "P2_1", "property": "spin–orbit splittings at the band edges", "method": {"name": "r²SCAN with spin–orbit coupling", "program": "dft", "known_error": "In our tests on 11 semiconductors with no atom heavier than tellurium, r²SCAN's split-off energies were typically 5% under the measured ones (in Carrier and Wei, arXiv:cond-mat/0403409), while its gaps are usually too narrow, and its spin splittings have had only one test against measurement (Sakano et al., arXiv:1205.3005)."}, "notes": ["The bands, and so the gap, were made self-consistent with spin–orbit coupling, with no atom moved.", "Coordinates of k are in the reciprocal axes of the conventional cell.", "The remaining notes are on the crystal's structure and ground state.", "In a crystal of molecules, the gap in r²SCAN+rVV10 was typically 35 to 45% narrower than by G₀W₀ in our tests."], "values": {"r²SCAN_gap_without_the_coupling_eV": 2.4, "r²SCAN_gap_with_the_coupling_eV": 2.29, "valence_top_at": "near k = (0.13, 0, −0.5)", "conduction_bottom_at": "near k = (0.17, 0, 0.08)", "valence_spin_splitting_meV": 6, "valence_spin_splitting_coefficient_α_eV_Å": "under 0.05", "conduction_spin_splitting_meV": 0}, "structure": {"cell": {"a": 7.204, "b": 12.93, "c": 7.953, "beta": 104.05}, "sites": [["C", "2a", 0.0987, -0.0016, 0.353], ["C", "2a", 0.104, 0.1237, 0.5947], ["C", "2a", 0.1167, 0.489, 0.729], ["C", "2a", 0.162, 0.1429, 0.7693], ["C", "2a", 0.1536, 0.4068, 0.024], ["C", "2a", 0.1622, 0.495, 0.9257], ["C", "2a", 0.1956, 0.8923, 0.3676], ["C", "2a", 0.2035, 0.409, 0.2042], ["C", "2a", 0.228, 0.5854, 0.0181], ["C", "2a", 0.2347, 0.9549, 0.6402], ["C", "2a", 0.2553, 0.0655, 0.8813], ["C", "2a", 0.2707, 0.5, 0.2908], ["C", "2a", 0.2859, 0.5888, 0.1976], ["C", "2a", 0.2919, 0.9699, 0.8179], ["C", "2a", 0.374, 0.3785, 0.7081], ["H", "2a", 0.0312, 0.1789, 0.499], ["H", "2a", 0.1044, 0.3355, 0.9575], ["H", "2a", 0.1347, 0.2184, 0.8158], ["H", "2a", 0.1687, 0.0536, 0.2842], ["H", "2a", 0.1898, 0.5527, 0.6803], ["H", "2a", 0.1932, 0.3388, 0.2756], ["H", "2a", 0.3133, 0.5034, 0.4308], ["H", "2a", 0.3035, 0.0819, 1.0191], ["H", "2a", 0.3372, 0.6606, 0.2624], ["H", "2a", 0.343, 0.8072, 0.5897], ["H", "2a", 0.3636, 0.908, 0.8998], ["H", "2a", 0.4013, 0.3163, 0.6247], ["H", "2a", 0.4271, 0.3557, 0.8432], ["H", "2a", 0.447, 0.4494, 0.6845], ["O", "2a", 0.1051, 0.7032, 0.8015], ["O", "2a", 0.1717, 0.3941, 0.667], ["O", "2a", 0.208, 0.8356, 0.2503], ["O", "2a", 0.3733, 0.7393, 0.9844], ["N", "2a", 0.1389, 0.03, 0.5352], ["N", "2a", 0.2369, 0.6828, 0.9284], ["N", "2a", 0.2649, 0.8731, 0.5422], ["Br", "2a", 0.4722, 0.1663, 0.3572]], "relaxed_in": "r²SCAN+rVV10", "starting_structure": "a measured one from the Crystallography Open Database"}, "ground_state": {"method": "r²SCAN+rVV10", "program": "dft", "energy_above_hull_meV_per_atom": 327, "magnetic_order": "none"}, "notes_on_the_results": {"notes": ["Without the coupling, the valence edge at the zone-boundary point k = (0, 0, 0.5) has three levels within 51 meV. With it, the second pair of levels there lies 34 meV lower than the first, and the third 143 meV lower. The closest fit to one threefold level has a split-off energy of 120 meV. That doesn't count as a value, since without the coupling another level lies only 15 meV beyond them, and may be among those pairs.", "Without the coupling, the conduction edge isn't a threefold level that lies clear of the other bands, so it gets no split-off energy.", "Spins at the valence edge: the band's two branches lie 5.8 meV apart. The edge lies 0.112 Å⁻¹ from the zone-boundary point k = (0, 0, 0.5), where time reversal makes them meet, and 2.0 meV higher than the band there. Near that point they have no splitting that is linear in k, or one with a coefficient under 0.05 eV Å. The fit gives about 0.034, which is too small to be resolved here.", "Spins at the conduction edge: the band's two branches lie within 1 meV of each other. The edge lies 0.179 Å⁻¹ from Γ, where time reversal makes them meet, and 1.7 meV lower than the band there. That is more than the splitting, so the edge has been moved by something else, and no linear coefficient describes it."]}, "run_times": {"this_property": ["r²SCAN single point, 2 runs (74 atoms): 39 s (12 k-points) and 51 s (60 k-points) on 16 vCPUs (Intel Xeon).", "r²SCAN single point with band energies, 2 runs (74 atoms, 12 k-points): 43 s (bands at 54 k-points) and 76 s (bands at 70 k-points) on 16 vCPUs (Intel Xeon).", "r²SCAN+SOC single point with band energies (74 atoms, 12 k-points, with a search for the band edges over many further k-points): 3.9 min on 16 vCPUs (Intel Xeon).", "Together these used 2.0 vCPU-hours."]}}